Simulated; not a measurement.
{"formula": "La2Pd2Bi", "space_group": "P4/mbm", "property": "Bader charges", "method": {"name": "r²SCAN+rVV10, with Bader's analysis of the density", "program": "our DFT code", "known_error": "In our tests on over 100 crystals, our DFT code's and VASP's mean charges of an element differed by 0.01 e in the median, and by about 0.3 e at most, in perchlorates, where our DFT code's match a calculation with all the electrons."}, "notes": ["A Bader charge is not an oxidation state: in a salt it's usually smaller, and in an alloy it also counts how the atoms share the space.", "Our own script averages the atoms' charges, and gives any maximum of the density on a bond between two like atoms of a non-metal or metalloid to those atoms.", "Electrons between the atoms, as in an electride, count as an atom's unless the density has a maximum there.", "The values leave out spin–orbit coupling."], "structure": {"cell": {"a": 7.814, "c": 4.105}, "sites": [["La", "4g", 0.1805, 0.6805, 0], ["Pd", "4h", 0.377, 0.877, 0.5], ["Bi", "2b", 0, 0, 0.5]], "relaxed_in": "r²SCAN+rVV10", "starting_structure": "a calculated one from the Alexandria database"}, "values": {"mean_charges_e": {"La": 1.46, "Pd": -1.06, "Bi": -0.81}, "mean_basin_volumes_Å3": {"La": 22.2, "Pd": 23.9, "Bi": 33.0}}, "ground_state": {"method": "r²SCAN+rVV10", "program": "our DFT code", "energy_above_hull_meV_per_atom": 61, "magnetic_order": "none"}, "run_times": {"this_property": ["Our DFT code, r²SCAN+rVV10 single point with Bader charges (10 atoms, 350 k-points): 36 s on 4 vCPUs (AMD EPYC)."]}}